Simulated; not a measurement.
{"formula": "HgInNpI6", "space_group": "P312", "property": "electric field gradients and quadrupole couplings", "method": {"name": "r²SCAN+U (U = 1 eV on Np)", "program": "dft", "known_error": "These runs use the DFT code's usual PAW data, as the ground state did."}, "notes": ["The gradients are for atoms at rest. Vzz is the tensor's principal value of largest size. A coupling is the size of eQVzz/h, for the isotope's tabulated quadrupole moment Q (Stone, IAEA, INDC(NDS)-0833, 2021).", "Spin–orbit coupling is left out, which can move the gradients at and beside Hg, In, Np and I. In our tests it moved some heavy elements' by next to nothing, and Bi's in Bi₂Se₃ by over half.", "We haven't compared a gradient at Hg with measurement, so the known error doesn't cover it.", "The gradients are those of the magnetic state, whose order, uneven filling of the orbitals or slight distortion can give a site a gradient or an asymmetry that the structure's symmetry forbids. Where it makes a site's atoms differ, the largest is given. An NQR line leaves out the hyperfine field of that order, which would split it.", "The remaining notes are on the crystal's structure and ground state.", "The ground state's moments on neptunium are the spins alone, without the orbital moments that spin–orbit coupling brings. The real moments on neptunium, and their order, may be quite different, or they may vanish.", "With spin–orbit coupling a gap in r²SCAN+U is usually too narrow, so it needn't be nearer the real one than the gap without.", "r²SCAN+U can choose the wrong magnetic order, or give one to a crystal that really has none."], "caution": "The crystal's structure or ground state is in some doubt; see the notes after the results.", "structure": {"cell": {"a": 7.679, "c": 9.245}, "sites": [["Hg", "1a", 0, 0, 0], ["In", "1d", "1/3", "2/3", 0.5], ["Np", "1f", "2/3", "1/3", 0.5], ["I", "6l", 0.0191, 0.3604, 0.3112]], "relaxed_in": "r²SCAN+U (U = 1 eV on Np)", "starting_structure": "a calculated one from the Alexandria database"}, "values": {"sites": {"Hg": {"Vzz_1e21_V_per_m2": -1.86, "asymmetry": 0.08, "Vzz_axis": "along c", "isotope": "201Hg", "quadrupole_coupling_size_MHz": 17.4, "highest_NQR_line_MHz": 8.73}, "In": {"Vzz_1e21_V_per_m2": -0.94, "asymmetry": 0.41, "isotope": "115In", "quadrupole_coupling_size_MHz": 17.6, "highest_NQR_line_MHz": 2.9}, "Np": {"Vzz_1e21_V_per_m2": null}, "I": {"Vzz_1e21_V_per_m2": 33.9, "asymmetry": 0.68, "isotope": "127I", "quadrupole_coupling_size_MHz": 563, "highest_NQR_line_MHz": 157}}}, "ground_state": {"method": "r²SCAN+U", "program": "dft", "energy_above_hull_meV_per_atom": 62, "magnetic_order": "ferromagnetic", "kind_of_order_is_decided_in_this_method": false}, "notes_on_the_results": {"notes": ["In 10²¹ V/m², Vzz comes out as −7.34 (asymmetry 0.80) at Np. That isn't given as a value, since the f shell may be partly filled, and this calculation can't be relied on for which of its orbitals are filled.", "The remaining notes are on the crystal's structure and ground state.", "The magnetic order is undecided, since the lowest states are too close to rank with confidence. The spins lie 7.6 Å or more apart and hardly couple, so they would be paramagnetic at all but the lowest temperatures.", "The gap depends on the order: in r²SCAN+U and on the same k-points, another state, with opposed spins and no net moment, has a gap that is 0.07 eV wider.", "An order of the f orbitals strains the crystal by up to 0.9% and shifts atoms by up to 0.04 Å, which is averaged out in the structure that is given.", "The electrons with a U may settle in several states, and this is the lowest that a search found in this cell."]}, "run_times": {"this_property": ["r²SCAN+U single point with electric field gradients (9 atoms, 84 k-points, spin-polarised): 12 min on 4 vCPUs (Intel Xeon)."]}}